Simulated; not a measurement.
{"formula": "Ti4MoPd3", "space_group": "P4/mmm", "property": "magnetic ground state among collinear orders", "method": {"name": "r²SCAN", "program": "dft", "known_error": "On metals with no moment on V to Ni or in an f shell in our tests, it told rightly whether a magnet has a net moment or is an antiferromagnet in 4 of 7, gave moments to 7 of 18 that have no magnetic order, and made weak magnets' moments several times too large. Its competing phases and elements may have used any of our builds. Put on one zero, their energies agreed within 0.13 meV per atom in nine of ten, but about one magnetic run in fifty ended in another state."}, "notes": ["The moments are spins alone, and a site's is that within a sphere whose radius is about 0.4 of its atom's shortest bond.", "A label such as Ti2 counts that element's sites, in the structure's order.", "r²SCAN can give a metal moments that are too large, or that the real one lacks, and can choose the wrong order."], "caution": "Some of these results are doubtful; see the notes after them.", "values": {"magnetic_order": "antiferromagnetic", "kind_of_order_is_decided_in_this_method": true, "net_moment_μB_per_formula_unit": 0.0, "site_moments_μB": {"Ti2": [0.62, -0.62], "Pd2": [0.03, -0.03]}, "list_of_orders": [{"order": "the ground state's order (spins opposed in none of the Ti2–Ti2 pairs at 3.10 Å, all at 3.35 Å and all at 9.73 Å)", "energy_meV_per_magnetic_atom": -8.3}, {"order": "spins opposed in none of the Ti2–Ti2 pairs at 3.10 Å, all at 3.35 Å and none at 9.73 Å", "energy_meV_per_magnetic_atom": -6.2}, {"order": "spins opposed in none of the Ti2–Ti2 pairs at 3.10 Å, none at 3.35 Å and all at 9.73 Å", "energy_meV_per_magnetic_atom": 0.0}, {"order": "parallel spins", "energy_meV_per_magnetic_atom": 0}]}, "structure": {"cell": {"a": 3.103, "c": 13.079}, "sites": [["Ti", "2g", 0, 0, 0.1157], ["Ti", "2g", 0, 0, 0.372], ["Mo", "1c", 0.5, 0.5, 0], ["Pd", "1d", 0.5, 0.5, 0.5], ["Pd", "2h", 0.5, 0.5, 0.2426]], "relaxed_in": "r²SCAN", "starting_structure": "a calculated one from the Alexandria database"}, "ground_state": {"method": "r²SCAN", "program": "dft", "energy_above_hull_meV_per_atom": 55}, "notes_on_the_results": {"notes": ["By their coarse meshes of k-points, the list's energies can be several meV off.", "Started from a learned potential's guess instead, DFT relaxes the crystal into another form, with space group P4/mmm and 15.67 Å³ per atom, which is 8 meV per atom lower, and which the energy above the hull doesn't count. That form is antiferromagnetic, with moments of up to 0.48 μB within atomic spheres.", "Spins are parallel out to 3.10 Å, and opposed in all of the Ti2–Ti2 pairs at 3.35 Å and in none at 4.39 Å. The spins form alternating (001) layers, 3.4 to 9.7 Å apart.", "This is the lowest state found from 13 collinear starts. The list's distances and energies, per magnetic atom, are from rougher runs with fewer k-points, on the structure relaxed from parallel spins. With the full k-points, and relaxed only where that promised a gain, this state lies 6.3 meV per magnetic atom below parallel spins. Relaxing this order promised next to no gain, so its structure is the one to which the parallel start relaxed. The list leaves out further states, from +28 up. The atoms that count as magnetic here are half of the Ti."]}}